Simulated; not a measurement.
{"material": "ZrO2 with Al on 3.12% of the cation sites, Sc on 3.12% of the cation sites and compensating vacancies on 1.56% of the O sites, stress-free", "series": ["ZrO2 with 1 X on cation sites, 1 Sc on cation sites and 1 anion vacancy, in a cell of 32 formula units, stress-free: the element X changes", "ZrO2 with 1 Al on cation sites, 1 X on cation sites and 1 anion vacancy, in a cell of 32 formula units, stress-free: the element X changes", "Fluorite oxides with 1 Al on cation sites, 1 Sc on cation sites and 1 anion vacancy, in a cell of 32 formula units, stress-free: the host changes", "ZrO2 with n Al on cation sites, n Sc on cation sites and n anion vacancies, in a cell of 32 formula units, stress-free: the number n changes"], "method": "Plane-wave PAW DFT in our DFT code, with static nuclei, in a neutral periodic cell of 32 formula units, Zr30AlScO63. Structures were searched with the learned potential PET-MAD, which also proposed the steps, and relaxed on r²SCAN+rVV10's forces at the k-point (¼, ¼, ¼). Values in r²SCAN, PBEsol and LDA are each relaxed again in that functional, on its own lattice, and HSE06's are single points on the r²SCAN+rVV10 structures. Energies, gaps and charges are taken on four k-points that include Γ, after a search for lower electronic states, which also tries spin in the main method, and in the others if the gap is narrow. A gap is between the last filled and the first empty level there, a defect's included. The smooth cutoff is centred at 570 eV, or 510 eV in HSE06. The cell's edges are free and its angles held, but for the monoclinic phase's own. The polar phase's long axis is a, its polar and spacer layers alternate along b, and its polar axis is c. Space groups are those of the pure oxides. Each phase was tested for a plateau by relaxing its atoms further, towards 0.001 eV/Å, and then its cell if they moved, and any fall of over 0.5 meV per formula unit was kept. The cations are in one fixed quasi-random arrangement. Coordinations are Hoppe's effective ones, with their weighted bond lengths. PET-MAD tried each compensating vacancy or guest anion on each site in turn, separately in each stress-free phase. The search for the tetragonal phase leans against forms in which Hf and Zr lose their eighth bond, and of two searches for a sevenfold phase, one that keeps it whole is preferred to one that half collapses. Two cells' levels are lined up by the mean electrostatic potential at their O atoms. There is no vibrational, surface or interface energy.", "known_errors": ["The checks against measurements give mean differences, for r²SCAN+rVV10 unless another method is named. Our marks were set beforehand. A value's is in brackets, and changes between compositions or stresses have to be within 50% of their size, with 80% going the right way.", "The polar phase's lattice constants, against measured ones of HfO2 with Ce, Y or Zr and of ZrO2: 0.6% off on 16 values (mark 1%). This met our marks.", "The HSE06 gap, against a film of Hf0.5Zr0.5O2: 6% too high on 1 value (mark 10%). This met our marks.", "The tetragonal phase's energy over the monoclinic's at 0 K, against the heats of that change in hot HfO2 and ZrO2: 28% too high on 2 values (mark 30%); the change is 98% off. This missed our marks.", "Whether the dopants with which one lab found a high remanent polarisation (Y, La, Sr, Ba, Nd, Sm and Er) favour polar over monoclinic HfO2, at 6.25%, more than those with a low one (Al, Ga, In, Mg, Co and Ni): 42 of 42 pairs go the right way. This met our marks. The order within either group wasn't tested.", "Which way HfO2's phases move with more Y, Sr, Ba, Mg or Ce, against experiment: 5 of 6 go the right way. This met our marks. The wrong one is Mg's.", "Other dopants weren't checked, nor the effects of vacancies or strain.", "VASP's r²SCAN+rVV10 differs by 6% on 23 energies (of 36 meV per formula unit on average).", "In undoped crystals, on 33 energies (of 47 meV per formula unit on average), the differences from the RPA are 6% for r²SCAN+rVV10, 33% for r²SCAN, 13% for PBEsol, 35% for LDA and 50% for HSE06.", "A doped cell's stress-free phases are searched twice, the second time harder. So a lower form may remain.", "Another quasi-random arrangement of the dopants changed 84 energies between phases by 24% on average, and 28 meV per formula unit at most."], "energy_over_the_polar_phase_meV_per_formula_unit": {"monoclinic (P2₁/c)": {"r²SCAN+rVV10": -33.4, "r²SCAN": -48.3, "PBEsol": -50.9, "LDA": -37.5, "HSE06": -60.3, "methods_agree_on_the_sign": "yes"}, "antipolar orthorhombic (Pbca)": {"r²SCAN+rVV10": -8.4, "r²SCAN": -4.7, "PBEsol": -6.6, "LDA": -7.9, "HSE06": -2.2, "methods_agree_on_the_sign": "yes"}, "tetragonal (P4₂/nmc)": {"r²SCAN+rVV10": 0.9, "r²SCAN": 5.8, "PBEsol": 1.7, "LDA": -15.6, "HSE06": 6.9, "methods_agree_on_the_sign": "no"}}, "lowest_of_these": {"r²SCAN+rVV10": "monoclinic", "r²SCAN": "monoclinic", "PBEsol": "monoclinic", "LDA": "monoclinic", "HSE06": "monoclinic"}, "r²SCAN+rVV10_over_the_polar_phase_in_two_other_quasi_random_arrangements_searched_once_meV_per_formula_unit": [{"monoclinic": -37.5, "antipolar": -16.3, "tetragonal": -1.7}, {"monoclinic": -33.7, "antipolar": -7.7, "tetragonal": 0.7}], "changes": {"from": "ZrO2, stress-free", "the monoclinic (P2₁/c) phase's energy over the polar phase's, in meV per formula unit": {"r²SCAN+rVV10": 0.8, "r²SCAN": 2.1, "PBEsol": 1.8, "LDA": 2.0, "HSE06": 2.4, "methods_agree_on_the_sign": "too close to tell"}, "the antipolar orthorhombic (Pbca) phase's energy over the polar phase's, in meV per formula unit": {"r²SCAN+rVV10": 5.4, "r²SCAN": 5.3, "PBEsol": 4.6, "LDA": 5.3, "HSE06": 5.2, "methods_agree_on_the_sign": "yes"}, "the tetragonal (P4₂/nmc) phase's energy over the polar phase's, in meV per formula unit": {"r²SCAN+rVV10": -25.9, "r²SCAN": -24.6, "PBEsol": -24.3, "LDA": -25.7, "HSE06": -24.8, "methods_agree_on_the_sign": "yes"}, "the polar phase's gap, in eV": {"r²SCAN+rVV10": -0.41, "r²SCAN": -0.39, "PBEsol": -0.33, "LDA": -0.36, "HSE06": -0.43, "methods_agree_on_the_sign": "yes"}, "the polar phase's last filled and first empty levels, in eV": {"HSE06": [0.03, -0.4]}}, "phases": {"polar orthorhombic (Pca2₁)": {"search": "PET-MAD relaxed 91 starts, of which 91 kept this phase, and r²SCAN+rVV10 refined 14.", "r²SCAN+rVV10": {"a_b_c_A": [5.254, 5.051, 5.08], "volume_per_cation_site_A3": 33.7, "by_element": {"Al": {"coordination": 4.2, "bond_A": 1.863, "bader_charge_e": 2.59}, "Zr": {"coordination": 6.6, "bond_A": 2.141, "bader_charge_e": 2.69}, "Sc": {"coordination": 6.5, "bond_A": 2.141, "bader_charge_e": 2.13}, "O": {"coordination": 3.3, "bond_A": 2.13, "bader_charge_e": -1.35}}, "mean_anion_shifts_from_fluorite_A": {"tetragonal_along_a": 0.345, "polar_along_c": 0.259, "antipolar_along_c": 0.251}, "rms_shift_from_the_pure_phase_A": 0.11}, "r²SCAN": {"a_b_c_A": [5.272, 5.062, 5.093]}, "PBEsol": {"a_b_c_A": [5.239, 5.04, 5.067]}, "LDA": {"a_b_c_A": [5.193, 5.006, 5.028]}, "gap_eV": {"r²SCAN+rVV10": 3.99, "r²SCAN": 4.01, "PBEsol": 3.54, "LDA": 3.54, "HSE06": 5.09}, "lowest_sites_found": [{"what": "anion vacancy", "bonded_sites": ["Al", "Zr", "Zr"], "nearest_dopant_A": 2.1}]}, "monoclinic (P2₁/c)": {"search": "PET-MAD relaxed 115 starts, of which 115 kept this phase, and r²SCAN+rVV10 refined 14.", "r²SCAN+rVV10": {"a_b_c_A": [5.276, 5.131, 5.211], "angles_deg": [90.0, 90.0, 99.5], "volume_per_cation_site_A3": 34.79, "by_element": {"Al": {"coordination": 4.9, "bond_A": 1.906, "bader_charge_e": 2.59}, "Zr": {"coordination": 6.7, "bond_A": 2.138, "bader_charge_e": 2.68}, "Sc": {"coordination": 6.5, "bond_A": 2.156, "bader_charge_e": 2.12}, "O": {"coordination": 3.4, "bond_A": 2.13, "bader_charge_e": -1.35}}}, "r²SCAN": {"a_b_c_A": [5.307, 5.153, 5.21], "angles_deg": [90.0, 90.0, 99.7]}, "PBEsol": {"a_b_c_A": [5.279, 5.129, 5.193], "angles_deg": [90.0, 90.0, 99.9]}, "LDA": {"a_b_c_A": [5.227, 5.087, 5.162], "angles_deg": [90.0, 90.0, 99.8]}, "gap_eV": {"r²SCAN+rVV10": 4.09, "r²SCAN": 4.09, "PBEsol": 3.61, "LDA": 3.6, "HSE06": 5.2}, "last_filled_and_first_empty_levels'_shifts_from_the_polar_phase_eV": {"HSE06": [-0.01, 0.09]}, "lowest_sites_found": [{"what": "anion vacancy", "bonded_sites": ["Al", "Zr", "Zr"], "nearest_dopant_A": 2.0}]}, "antipolar orthorhombic (Pbca)": {"search": "PET-MAD relaxed 91 starts, of which 91 kept this phase, and r²SCAN+rVV10 refined 13.", "r²SCAN+rVV10": {"a_b_c_A": [5.242, 5.025, 5.081], "volume_per_cation_site_A3": 33.46, "by_element": {"Al": {"coordination": 4.9, "bond_A": 1.905, "bader_charge_e": 2.59}, "Zr": {"coordination": 6.7, "bond_A": 2.144, "bader_charge_e": 2.69}, "Sc": {"coordination": 6.8, "bond_A": 2.177, "bader_charge_e": 2.14}, "O": {"coordination": 3.4, "bond_A": 2.134, "bader_charge_e": -1.35}}}, "r²SCAN": {"a_b_c_A": [5.251, 5.039, 5.095]}, "PBEsol": {"a_b_c_A": [5.23, 5.015, 5.069]}, "LDA": {"a_b_c_A": [5.192, 4.979, 5.028]}, "gap_eV": {"r²SCAN+rVV10": 4.18, "r²SCAN": 4.22, "PBEsol": 3.69, "LDA": 3.68, "HSE06": 5.3}, "last_filled_and_first_empty_levels'_shifts_from_the_polar_phase_eV": {"HSE06": [-0.12, 0.1]}, "lowest_sites_found": [{"what": "anion vacancy", "bonded_sites": ["Al", "Zr", "Zr"], "nearest_dopant_A": 2.1}]}, "tetragonal (P4₂/nmc)": {"search": "PET-MAD relaxed 91 starts, of which 91 kept this phase, and r²SCAN+rVV10 refined 18.", "r²SCAN+rVV10": {"a_b_c_A": [5.174, 5.073, 5.073], "volume_per_cation_site_A3": 33.29, "by_element": {"Al": {"coordination": 4.0, "bond_A": 1.827, "bader_charge_e": 2.58}, "Zr": {"coordination": 6.7, "bond_A": 2.153, "bader_charge_e": 2.69}, "Sc": {"coordination": 6.2, "bond_A": 2.143, "bader_charge_e": 2.12}, "O": {"coordination": 3.3, "bond_A": 2.138, "bader_charge_e": -1.36}}, "rms_shift_from_the_pure_phase_A": 0.13, "share_of_Hf_and_Zr_with_eight_bonds_of_those_that_vacancies_allow": 1}, "r²SCAN": {"a_b_c_A": [5.201, 5.084, 5.083]}, "PBEsol": {"a_b_c_A": [5.152, 5.061, 5.061]}, "LDA": {"a_b_c_A": [5.078, 5.026, 5.026]}, "gap_eV": {"r²SCAN+rVV10": 4.47, "r²SCAN": 4.48, "PBEsol": 3.95, "LDA": 3.93, "HSE06": 5.61}, "last_filled_and_first_empty_levels'_shifts_from_the_polar_phase_eV": {"HSE06": [-0.1, 0.42]}, "lowest_sites_found": [{"what": "anion vacancy", "bonded_sites": ["Sc", "Zr", "Zr", "Zr"], "nearest_dopant_A": 2.1}]}, "non-polar orthorhombic (Pbcn)": {"search": "PET-MAD relaxed 163 starts, of which 45 kept this phase, and r²SCAN+rVV10 refined 7.", "not_found": "In r²SCAN+rVV10 it relaxed to a structure nearer to the tetragonal phase. It ended 0.13 Å rms from the pure tetragonal phase, with 0 atoms over 0.7 Å from its sites, and 7% of the way to the polar phase. That end lies at +7.6 meV per formula unit from the polar phase."}}, "r²SCAN+rVV10_structure_of_the_polar_phase": {"cell_A": [[10.508, 0.0, 0.0], [0.0, 10.102, 0.0], [0.0, 0.0, 10.16]], "fractional_positions": {"Al": "0.9970 0.0037 0.0089", "Zr": "0.0141 0.0079 0.5000; 0.9867 0.2400 0.2457; 0.9839 0.2360 0.7581; 0.0181 0.5083 0.0026; 0.0145 0.5073 0.5008; 0.9922 0.7447 0.2456; 0.9840 0.7462 0.7507; 0.2330 0.0094 0.2458; 0.2387 0.0137 0.7428; 0.2633 0.2445 0.0093; 0.2660 0.2435 0.4978; 0.2327 0.5085 0.7476; 0.2715 0.7253 0.0134; 0.2633 0.7389 0.4947; 0.5112 0.0089 0.9978; 0.5156 0.0096 0.4972; 0.4850 0.2436 0.2490; 0.4834 0.2456 0.7503; 0.5201 0.5078 0.9983; 0.5150 0.5099 0.4984; 0.4881 0.7415 0.2522; 0.4807 0.7430 0.7474; 0.7359 0.0090 0.2469; 0.7327 0.0094 0.7488; 0.7636 0.2416 0.9993; 0.7675 0.2426 0.4989; 0.7388 0.5080 0.2496; 0.7359 0.5108 0.7474; 0.7689 0.7459 0.9995; 0.7665 0.7418 0.4968", "Sc": "0.2319 0.5034 0.2583", "O": "0.1359 0.1495 0.1327; 0.1152 0.1419 0.3792; 0.1360 0.1482 0.6320; 0.1040 0.0897 0.8885; 0.0671 0.4069 0.1766; 0.1820 0.4092 0.4358; 0.0643 0.4091 0.6848; 0.1811 0.4045 0.9233; 0.1363 0.6381 0.1299; 0.1142 0.6435 0.3774; 0.1333 0.6436 0.6268; 0.1212 0.6552 0.8803; 0.0783 0.9036 0.1395; 0.1774 0.9040 0.4155; 0.0729 0.9070 0.6751; 0.3842 0.1048 0.1250; 0.3656 0.1057 0.3738; 0.3836 0.1072 0.6249; 0.3563 0.1141 0.8750; 0.3209 0.3414 0.1800; 0.4352 0.3391 0.4308; 0.3182 0.3436 0.6774; 0.4351 0.3412 0.9317; 0.3904 0.6090 0.1233; 0.3681 0.6058 0.3748; 0.3832 0.6082 0.6251; 0.3685 0.6038 0.8764; 0.3210 0.8411 0.1780; 0.4321 0.8415 0.4281; 0.3141 0.8433 0.6724; 0.3991 0.8572 0.9178; 0.6338 0.1428 0.1239; 0.6173 0.1444 0.3742; 0.6342 0.1454 0.6249; 0.6080 0.1425 0.8756; 0.5706 0.4101 0.1791; 0.6844 0.4110 0.4309; 0.5676 0.4125 0.6808; 0.6870 0.4117 0.9270; 0.6403 0.6438 0.1248; 0.6185 0.6433 0.3746; 0.6332 0.6467 0.6238; 0.6147 0.6482 0.8746; 0.5686 0.9071 0.1730; 0.6812 0.9084 0.4251; 0.5639 0.9101 0.6776; 0.6735 0.9057 0.9255; 0.8893 0.0989 0.1161; 0.8659 0.1059 0.3724; 0.8859 0.1066 0.6246; 0.8528 0.1143 0.8708; 0.8172 0.3366 0.1797; 0.9332 0.3408 0.4271; 0.8198 0.3410 0.6803; 0.9370 0.3377 0.9336; 0.8888 0.6083 0.1255; 0.8680 0.6080 0.3741; 0.8833 0.6087 0.6254; 0.8683 0.6109 0.8761; 0.8218 0.8419 0.1779; 0.9328 0.8446 0.4224; 0.8185 0.8441 0.6744; 0.9346 0.8572 0.9249"}}, "run_times": ["one phase's search with PET-MAD, and its r²SCAN+rVV10 relaxations in our DFT code, 20 runs (95 atoms): 477 to 3,163 s each on 8 vCPUs (AMD EPYC, AMD EPYC 9755, Intel Xeon).", "tighter r²SCAN+rVV10 relaxations of the phases in our DFT code, 12 runs (95 atoms): 42 to 138 s each on 8 vCPUs (AMD EPYC, Intel Xeon).", "r²SCAN+rVV10 single points in our DFT code, with a search for lower electronic states and Bader charges (95 atoms): 2,998 s on 8 vCPUs (Intel Xeon).", "the phases, bands and saddle relaxed again in r²SCAN, in our DFT code, with steps from PET-MAD (95 atoms): 1,522 s on 8 vCPUs (Intel Xeon).", "tighter r²SCAN relaxations of the phases in our DFT code (95 atoms): 152 s on 8 vCPUs (AMD EPYC).", "r²SCAN single points in our DFT code, with a search for lower electronic states (95 atoms): 1,817 s on 8 vCPUs (Intel Xeon).", "the phases, bands and saddle relaxed again in PBEsol, in our DFT code, with steps from PET-MAD (95 atoms): 1,145 s on 8 vCPUs (Intel Xeon).", "tighter PBEsol relaxations of the phases in our DFT code (95 atoms): 93 s on 8 vCPUs (AMD EPYC).", "PBEsol single points in our DFT code, with a search for lower electronic states (95 atoms): 173 s on 8 vCPUs (Intel Xeon).", "the phases, bands and saddle relaxed again in LDA, in our DFT code, with steps from PET-MAD (95 atoms): 1,125 s on 8 vCPUs (AMD EPYC).", "tighter LDA relaxations of the phases in our DFT code (95 atoms): 190 s on 8 vCPUs (AMD EPYC).", "LDA single points in our DFT code, with a search for lower electronic states (95 atoms): 108 s on 8 vCPUs (Intel Xeon).", "HSE06 single points in our DFT code, with a search for lower electronic states (95 atoms): 1,027 s on 16 vCPUs (AMD EPYC).", "r²SCAN+rVV10 single points in our DFT code, with a search for lower electronic states, 2 runs (95 atoms): 138 to 199 s each on 8 vCPUs (AMD EPYC, Intel Xeon)."]}